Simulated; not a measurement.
{"formula": "Ag2ZnAlSe4", "space_group": "I-4", "property": "relaxed structure and formation energy", "method": {"name": "r²SCAN+rVV10", "program": "dft"}, "notes": ["A learned potential took the relaxation's first steps, and DFT finished it. No distortion of lower symmetry was looked for, except any that an order of spins or orbitals brings, so the crystal may be unstable against one.", "The hull is built from a list of measured and predicted phases of these elements, in the same method. Most of those were relaxed by a learned potential and then loosely by DFT, which in a few left the potential's cell as it was.", "In our tests the cohesive energies of 22 transition metals missed by 0.4 eV per atom on average, and a compound carries its elements' errors in proportion.", "The states at the Fermi level are averaged over about 0.1 eV.", "A label such as Ag1 counts that element's sites, in the structure's order.", "The formation energy is relative to fcc Ag, hcp Zn, fcc Al and trigonal Se.", "Our list of phases has no other structure of this formula, so none was compared."], "values": {"formation_energy_eV_per_atom": -0.519, "energy_above_hull_meV_per_atom": 71, "cohesive_energy_eV_per_atom": 3.34, "band_gap_eV": 0.0, "states_at_fermi_level_per_eV_per_atom": 0.76, "unenhanced_sommerfeld_coefficient_mJ_per_K2_per_mol_of_atoms": 1.8, "density_g_per_cm3": 5.38, "volume_Å3_per_atom": 24.09, "magnetic_order": "none", "dimensions_of_bonding": 3, "is_polar": false, "nearest_neighbours_Å": {"Al–Se": 2.39, "Zn–Se": 2.43, "Ag–Se": 2.6}, "neighbours": {"Ag1": "4 Se at 2.60 Å [AgSe₄ tetrahedron, angles 106 to 116°]", "Ag2": "4 Se at 2.61 Å [AgSe₄ tetrahedron, angles 105 to 118°]", "Zn": "4 Se at 2.43 Å [ZnSe₄ tetrahedron]", "Al": "4 Se at 2.39 Å [AlSe₄ tetrahedron]", "Se": "1 Al at 2.39 Å, 1 Zn at 2.43 Å and 2 Ag at 2.60 and 2.61 Å"}, "lowest_mixture_of_other_formulas": [{"formula": "AgAlSe2", "space_group": "I-42d", "share_of_atoms": 0.5, "formation_energy_eV_per_atom": -0.712, "structure_is_from": "the Materials Project"}, {"formula": "ZnSe", "space_group": "F-43m", "share_of_atoms": 0.25, "formation_energy_eV_per_atom": -0.828, "structure_is_from": "the Materials Project"}, {"formula": "AgSe2", "space_group": "Pa-3", "share_of_atoms": 0.125, "formation_energy_eV_per_atom": -0.088, "structure_is_by_analogy": true}, {"formula": "Ag2Se", "space_group": "P2_12_12_1", "share_of_atoms": 0.125, "formation_energy_eV_per_atom": -0.125, "structure_is_from": "the Materials Project"}], "energy_above_that_mixture_meV_per_atom": 71}, "structure": {"cell": {"a": 5.944, "c": 10.908}, "sites": [["Ag", "2a", 0, 0, 0], ["Ag", "2c", 0, 0.5, 0.25], ["Zn", "2b", 0, 0, 0.5], ["Al", "2d", 0, 0.5, 0.75], ["Se", "8g", 0.2225, 0.2538, 0.6264]], "relaxed_in": "r²SCAN+rVV10", "before_relaxation": {"source": "a calculated one from the Alexandria database", "space_group": "I-4", "cell": {"a": 5.998, "c": 11.226}, "sites": [["Ag", "2a", 0, 0, 0], ["Ag", "2c", 0, 0.5, 0.25], ["Zn", "2b", 0, 0, 0.5], ["Al", "2d", 0, 0.5, 0.75], ["Se", "8g", 0.223, 0.2549, 0.6268]]}}, "notes_on_the_results": {"notes": ["Through its 4 Se, each Ag shares corners with 4 Ag (Ag–Se–Ag 101°), 4 Zn and 4 Al. Through its 4 Se, Zn shares corners with 8 Ag and 4 Al. Through its 4 Se, Al shares corners with 8 Ag and 4 Zn.", "No lower state came from starting with parallel or opposed spins."], "on_the_method": {"known_error": "On compounds with a large volume per atom in our tests, it missed measured formation enthalpies by 0.06 eV per atom and volumes by 1.7% on average. Its competing phases and elements may have used any of our builds. Put on one zero, their energies agreed within 0.13 meV per atom in nine of ten, but about one magnetic run in fifty ended in another state."}}, "run_times": {"relaxation_and_ground_state": ["The learned potential PET-MAD, first guess at the structure, which DFT may not use (8 atoms): 17 s on 4 vCPUs (AMD EPYC).", "r²SCAN+rVV10 single point, 8 runs (8 atoms): from 11 s (6×6×6 k-mesh, light settings) to 24 s (432 k-points) on 4 vCPUs (AMD EPYC), summing to 2.5 min.", "r²SCAN+rVV10 single point, 4 runs (16 atoms, spin-polarised, light settings): from 20 s (100 k-points) to 34 s (108 k-points) on 16 vCPUs (AMD EPYC), summing to 1.7 min.", "r²SCAN+rVV10 relaxation (8 atoms, 200 k-points, 6 steps): 10 s on 16 vCPUs (AMD EPYC).", "r²SCAN+rVV10 single point with band energies (8 atoms, 245 k-points, bands at 150 k-points): 11 s on 16 vCPUs (AMD EPYC).", "Together these used 44 vCPU-minutes."]}}